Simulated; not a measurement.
{"formula": "K5OsO6", "space_group": "C2/m", "property": "magnetic ground state among collinear orders", "method": {"name": "r²SCAN", "program": "dft", "known_error": "On insulators without a U in our tests, it told rightly whether a magnet has a net moment or is an antiferromagnet in 124 of 135, missed measured ordered moments by 0.4 μB on average, and gave an order to 9 of 22 that really have none. Its competing phases and elements may have used any of our builds. Put on one zero, their energies agreed within 0.13 meV per atom in nine of ten, but about one magnetic run in fifty ended in another state."}, "notes": ["The moments are spins alone, and a site's is that within a sphere whose radius is about 0.4 of its atom's shortest bond. That holds only a third to three quarters of a 4d or 5d ion's spin.", "A label such as O2 counts that element's sites, in the structure's order.", "The values with spin–orbit coupling rest on a further run, with no atom moved and the spins started along c. All the others leave it out.", "The magnetic orders were compared without spin–orbit coupling, which is strong on Os, and can change which is lowest."], "caution": "Some of these results are doubtful; see the notes after them.", "structure": {"cell": {"a": 6.333, "b": 10.868, "c": 6.139, "beta": 110.22}, "sites": [["K", "2a", 0, 0, 0], ["K", "4g", 0, 0.33, 0], ["K", "4h", 0, 0.1661, 0.5], ["Os", "2d", 0, 0.5, 0.5], ["O", "4i", 0.322, 0, 0.6865], ["O", "8j", 0.1885, 0.3744, 0.6947]], "relaxed_in": "r²SCAN", "starting_structure": "a calculated one, made by putting other elements into a structure from the Materials Project or the Crystallography Open Database and relaxing it with the learned potential PET-OMat"}, "values": {"magnetic_order": "antiferromagnetic", "kind_of_order_is_decided_in_this_method": true, "net_moment_μB_per_formula_unit": 0.0, "site_moments_μB": {"Os": [0.4, -0.4], "O2": [0.08, -0.08]}, "with_spin_orbit": {"sizes_of_spin_moments_μB": {"Os": 0.35}}, "without_it_on_the_same_k_points": {"sizes_of_spin_moments_μB": {"Os": 0.4}}, "list_of_orders": [{"order": "the ground state's order (spins opposed in all of the Os–Os pairs at 6.14 Å and none at 6.29 Å)", "energy_meV_per_magnetic_atom": -5.1}, {"order": "spins opposed in none of the Os–Os pairs at 6.14 Å and half at 6.29 Å", "energy_meV_per_magnetic_atom": -1.6}, {"order": "parallel spins", "energy_meV_per_magnetic_atom": 0}, {"order": "spins opposed in all of the Os–Os pairs at 6.14 Å and all at 6.29 Å", "energy_meV_per_magnetic_atom": 2.0}]}, "ground_state": {"method": "r²SCAN", "program": "dft", "energy_above_hull_meV_per_atom": 0}, "notes_on_the_results": {"notes": ["By their coarse meshes of k-points, the list's energies can be several meV off.", "Spins are opposed in all of the Os–Os pairs at 6.14 Å and in none at 6.29 Å. The spins form alternating (001) layers, 5.8 Å apart. With its spins parallel, the net moment is 1.00 μB per formula unit, which counts the spin outside the spheres too.", "This is the lowest state found from seven collinear starts. The list's distances and energies, per Os, are from rougher runs with fewer k-points, on the structure relaxed from parallel spins. With the full k-points, and relaxed only where that promised a gain, this state lies 5.1 meV per Os below parallel spins. Relaxing this order promised next to no gain, so its structure is the one to which the parallel start relaxed. The list leaves out further states, from +3.7 up.", "Without a U, the gap in r²SCAN of a compound with moments on an open d shell can be several times too narrow."]}}